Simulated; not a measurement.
{"formula": "Sc2Ni7", "space_group": "P6_3/mmc", "property": "magnetic moments under pressure", "method": {"name": "r²SCAN, from cells of slightly less and more volume with the shape and atoms relaxed, at 0 K", "program": "dft", "known_error": "In our tests of r²SCAN on three strongly magnetic metals, the net moment's fall with pressure was within 12% of the measured one in two of them, but three times too small in YFe₂, and in 29 crystals whose d ln m/d ln V was 1 or more, another meta-GGA found no magnetic order in half, and typically differed by a factor of two in the rest."}, "caution": "The crystal's structure or ground state is in some doubt; see the notes after the results.", "structure": {"cell": {"a": 4.747, "c": 23.529}, "sites": [["Sc", "4f", "1/3", "2/3", 0.0288], ["Sc", "4f", "1/3", "2/3", 0.1746], ["Ni", "2a", 0, 0, 0], ["Ni", "4e", 0, 0, 0.1664], ["Ni", "4f", "1/3", "2/3", 0.6665], ["Ni", "6h", 0.8334, 0.6668, 0.25], ["Ni", "12k", 0.1679, 0.3358, 0.5834]], "relaxed_in": "r²SCAN", "starting_structure": "a calculated one from the Materials Project"}, "values": {"log_moment_slope_with_log_volume": 2.21, "hydrostatic_bulk_modulus_GPa": 170}, "ground_state": {"method": "r²SCAN", "program": "dft", "energy_above_hull_meV_per_atom": 3, "magnetic_order": "ferromagnetic", "kind_of_order_is_decided_in_this_method": false}, "notes_on_the_results": {"notes": ["With 2% less and more volume (steps of 0.02 in ln V), and the shape and atoms relaxed, in the same magnetic order, the pressure changes by +3.55 and −3.24 GPa, which is a bulk modulus of 170 GPa. Each 1% of volume changes a by 0.34% and c by 0.32%.", "The integral of the spin density's size, which is 0.33 μB per atom, changes by −4.32% when squeezed and by +4.51% when stretched, so d ln m/d ln V is 2.21. The net moment changes by −0.059 and +0.061 μB per formula unit.", "The remaining notes are on the crystal's structure and ground state.", "The magnetic order is undecided, since the lowest states are too close to rank with confidence. DFT often gives a metal weak moments that the real one lacks, so this one's may not be real."]}, "run_times": {"this_property": ["r²SCAN relaxation in a fixed cell, 5 runs (36 atoms, 363 k-points, spin-polarised): from 44 s (1 step) to 3.8 min (3 steps) on 16 vCPUs, summing to 14 min."]}}